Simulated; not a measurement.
{"formula": "Sc2ZrZn", "space_group": "P4mm", "property": "relaxed structure and formation energy", "method": {"name": "r²SCAN", "program": "dft", "known_error": "On alloys and other crystals with few anions or none in our tests, it missed measured formation enthalpies by 0.05 eV per atom and volumes by 1.5% on average. Its competing phases and elements may have used any of our builds. Put on one zero, their energies agreed within 0.13 meV per atom in nine of ten, but about one magnetic run in fifty ended in another state."}, "notes": ["A learned potential took the relaxation's first steps, and DFT finished it. No distortion of lower symmetry was looked for, except any that an order of spins or orbitals brings, so the crystal may be unstable against one.", "The hull is built from a list of measured and predicted phases of these elements, in the same method. Most of those were relaxed by a learned potential and then loosely by DFT, which in a few left the potential's cell as it was.", "In our tests the cohesive energies of 22 transition metals missed by 0.4 eV per atom on average, and a compound carries its elements' errors in proportion.", "The states at the Fermi level are averaged over about 0.1 eV.", "A label such as Sc1 counts that element's sites, in the structure's order.", "The formation energy is relative to hcp Sc (ferromagnetic in r²SCAN, unlike the real metal; the moments lower that metal by about 40 meV per Sc atom), ω-Zr (lower in r²SCAN than its usual form) and hcp Zn.", "Our list of phases has no other structure of this formula, so none was compared."], "caution": "Some of these results are doubtful; see the notes after them.", "values": {"formation_energy_eV_per_atom": -0.14, "energy_above_hull_meV_per_atom": 85, "cohesive_energy_eV_per_atom": 3.94, "band_gap_eV": 0.0, "states_at_fermi_level_per_eV_per_atom": 0.87, "unenhanced_sommerfeld_coefficient_mJ_per_K2_per_mol_of_atoms": 2.06, "density_g_per_cm3": 4.74, "volume_Å3_per_atom": 21.58, "magnetic_order": "antiferromagnetic", "kind_of_order_is_decided_in_this_method": true, "net_moment_μB_per_formula_unit": 0.0, "dimensions_of_bonding": 3, "is_polar": true, "nearest_neighbours_Å": {"Sc–Zn": 2.87, "Zr–Zn": 2.93, "Sc–Zr": 3.17}, "neighbours": {"Sc1": "4 Zn at 2.87 Å, 8 Sc (4 at 3.27 and 4 at 3.34 Å) and 1 Zr at 3.50 Å", "Sc2": "4 Zr at 3.17 Å and 8 Sc (4 at 3.27 and 4 at 3.34 Å) [cuboctahedron]", "Zr": "4 Zn at 2.93 Å, 5 Sc (4 at 3.17 and 1 at 3.50 Å) and 4 Zr at 3.27 Å", "Zn": "4 Sc at 2.87 Å, 4 Zr at 2.93 Å and 4 Zn at 3.27 Å"}, "lowest_mixture_of_other_formulas": [{"formula": "Sc2Zn", "space_group": "Pnma", "share_of_atoms": 0.656, "formation_energy_eV_per_atom": -0.295, "structure_is_from": "OQMD"}, {"formula": "ScZr8", "space_group": "P6/mmm", "share_of_atoms": 0.281, "formation_energy_eV_per_atom": -0.02, "structure_is_by_analogy": true}, {"formula": "ScZn", "space_group": "Pm-3m", "share_of_atoms": 0.062, "formation_energy_eV_per_atom": -0.407, "structure_is_from": "the Materials Project"}], "energy_above_that_mixture_meV_per_atom": 85}, "structure": {"cell": {"a": 3.27, "c": 8.073}, "sites": [["Sc", "1a", 0, 0, 0], ["Sc", "1b", 0.5, 0.5, 0.2986], ["Zr", "1a", 0, 0, 0.5667], ["Zn", "1b", 0.5, 0.5, 0.7904]], "relaxed_in": "r²SCAN", "before_relaxation": {"source": "a calculated one from the Alexandria database", "space_group": "P4mm", "cell": {"a": 3.252, "c": 8.169}, "sites": [["Sc", "1a", 0, 0, 0], ["Sc", "1b", 0.5, 0.5, 0.2967], ["Zr", "1a", 0, 0, 0.5602], ["Zn", "1b", 0.5, 0.5, 0.7872]]}}, "notes_on_the_results": {"notes": ["DFT often gives a metal weak moments that the real one lacks, so this one's may not be real."]}, "run_times": {"relaxation_and_ground_state": ["The learned potential PET-MAD, first guess at the structure, which DFT may not use (4 atoms): 10 s on 4 vCPUs (Intel Xeon).", "r²SCAN single point, 12 runs: from 10 s (4 atoms, 486 k-points, light settings) to 2.0 min (8 atoms, 256 k-points, spin-polarised, light settings) on 4 vCPUs (Intel Xeon), summing to 6.8 min.", "r²SCAN single point (8 atoms, 1,200 k-points, spin-polarised): 63 s on 16 vCPUs (Intel Xeon).", "r²SCAN relaxation (4 atoms, 432 k-points, 5 steps): 23 s on 4 vCPUs (Intel Xeon).", "r²SCAN relaxation, 3 runs: from 23 s (4 atoms, 2,400 k-points, 6 steps) to 96 s (8 atoms, 1,200 k-points, spin-polarised, 5 steps) on 16 vCPUs, summing to 2.7 min.", "r²SCAN single point with band energies (8 atoms, 1,200 k-points, bands at 141 k-points, spin-polarised): 41 s on 16 vCPUs (Intel Xeon).", "Together these used 1.7 vCPU-hours."]}}